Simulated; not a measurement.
{"material": "amorphous SiO₂/largely crystalline HfO₂ with an oxide layer of 50% Ag and 50% Dy", "family": "dipole layers between amorphous silica and largely crystalline hafnia", "design": {"dopant": "Ag", "codopant": "Dy", "share": 50}, "added_cations_1e14_per_cm2": {"Ag": 3.63, "Dy": 3.63}, "method": "Learned potentials made this structure. NEP89 quenched the two films, and PET-MAD relaxed them, and then, with every mass set to 25 u, melted the middle of the stack at 5000 K, held it at 3200 K for 4.5 ps, cooled it to 1400 K in 9 ps and then to 100 K, and relaxed it. r²SCAN in our DFT code at 500 eV (PAW, Γ point, dipole correction) then relaxed it for up to 12 steps, towards 0.12 eV/Å. Atoms tagged 0 stayed where the potentials put them, and those tagged 2 moved as one body. The undoped stacks' and crystalline oxides' values were calculated beforehand in our DFT code, with the same PAW files. A threshold shift is the vacuum step of a blank, which is the same stack with a layer of HfO₂, less this stack's. The learned potential is poor for open 4f shells, so it melted Y in place of Dy, and only the DFT relaxation tells the two apart. There Dy is trivalent, with its 4f electrons held in the core, so their levels are left out of the gap.", "check_against_measurements": "This method missed its check: for six elements, differences between mean shifts were 0.32 V off, where 0.25 was allowed and predicting no change gives 0.44. That supports a large change's direction, and not its size. The other quantities are unchecked. No measured shift was compared for Ag. Measured with Dy alone, in other stacks: about −0.25 V from a 1 nm cap, of which an unknown share reached the interface (Van Elshocht et al., Journal of Vacuum Science and Technology B 27, 209, 2009).", "limits": "There is no silicon channel, gate metal or fixed charge, and the layer was put at the interface by hand. The potentials have no explicit long-range electrostatics. PET-MAD's energies favour large dipoles more than r²SCAN's do, so it probably exaggerates differences between layers. The slab's free faces can set its gap. The melt's height is fixed by an assumed volume for each oxide, which the added thickness mostly repeats.", "note": "This is one small glass. Its step scatters from glass to glass by 0.6 to 1.2 V, depending on the layer, so only the mean of many is a prediction. A state's shares are as our DFT code divides it among the atoms, and another division would give other shares.", "caution": "Some of these results are doubtful; see the notes after them.", "zero_of_the_shifts": "The blank only adds HfO₂ to HfO₂, which should shift nothing, yet its vacuum step lies 0.26 ± 0.05 V from that of the stack with no layer, for an unknown cause. So the zero of these shifts is unsure by about that much, and those from the blank were mostly more negative than the measured ones.", "threshold_shift_of_all_cells_V": {"mean": -0.834, "standard_error": 0.084, "cells": 120, "mean_from_the_stack_with_no_layer": -0.566}, "r2SCAN": {"vacuum_step_hafnia_less_silica_eV": -0.633, "slab_gap_eV": 2.451, "highest_filled_state_shares": {"O": 0.51, "Si": 0.0, "Hf": 0.02, "Dy": 0.01, "Ag": 0.46}, "lowest_empty_state_shares": {"O": 0.48, "Si": 0.05, "Hf": 0.02, "Dy": 0.04, "Ag": 0.42}, "threshold_shift_V": -0.657, "largest_force_left_eV_per_angstrom": 1.361, "dopants": {"Ag": {"effective_coordination_number": 2.55, "oxygen_bond_angstrom": 2.248, "share_of_its_oxygens_on_Si": 0.78, "share_of_its_oxygens_on_Hf": 0.33}, "Dy": {"effective_coordination_number": 5.07, "oxygen_bond_angstrom": 2.233, "share_of_its_oxygens_on_Si": 0.24, "share_of_its_oxygens_on_Hf": 0.71}}, "Si_O_Si_bridges": 43, "oxygens_on_one_Si": 10, "O_O_bonds": 0}, "structure_from_the_learned_potentials": {"cell_angstrom": [10.5, 10.5, 29.0], "elements": "O Si O Si O O O Si Si Si Si O O O O O O O Si O O O O O O O O Si Si O O O Si Si Si Si O O O O O Si O Si Si O O Si O O O Si Si Si O O Si O O O O O O O O O O Si Si O O Si O O O Hf Hf O O O O Hf Hf O O Hf O O O Hf Hf O Hf O O O O O O Hf Hf Hf O Hf Hf O O O O O O O O O Hf Hf Hf O O O O Hf Hf O O O Hf O O Hf O Hf Hf O Hf O O O O Hf O O O O Dy O O O O O Ag Dy O O Ag Dy Ag O Dy Ag", "tags": "0001110010001000011100110010001011000011000011100001111111001111101111101221112211222212211111211122221112111111111222212222221111212121221222221111111111111111", "positions_angstrom": [[5.39, 8.342, 6.053], [2.246, 3.444, 6.137], [2.34, 6.485, 8.121], [3.58, 8.914, 11.195], [9.024, 5.192, 10.893], [6.132, 9.1, 13.902], [1.194, 2.421, 5.419], [0.856, 8.887, 6.635], [7.681, 4.421, 10.346], [4.861, 2.137, 6.751], [2.404, 6.354, 6.492], [0.125, 1.775, 7.744], [9.418, 9.846, 10.829], [1.341, 10.381, 6.198], [5.27, 7.155, 8.368], [6.27, 3.005, 6.763], [5.158, 4.375, 8.612], [3.135, 3.792, 9.99], [2.033, 1.16, 11.299], [5.674, 6.694, 12.963], [3.773, 2.955, 5.844], [7.704, 4.504, 8.647], [8.904, 0.786, 13.114], [3.805, 5.004, 12.164], [3.962, 6.274, 6.123], [1.108, 8.76, 8.233], [2.455, 8.054, 10.373], [6.443, 4.4, 7.616], [5.823, 9.786, 6.667], [7.312, 9.922, 6.078], [7.12, 0.457, 10.298], [1.628, 7.661, 5.897], [5.412, 5.154, 12.524], [6.652, 1.743, 11.163], [0.986, 2.712, 8.724], [5.941, 8.342, 9.224], [6.418, 5.698, 6.624], [5.719, 9.681, 8.295], [3.16, 0.01, 11.148], [10.149, 9.018, 13.299], [4.353, 1.982, 8.303], [0.433, 1.247, 6.241], [5.031, 0.62, 6.193], [8.786, 10.09, 6.63], [9.917, 10.274, 12.333], [5.022, 8.605, 10.529], [3.748, 8.49, 12.751], [1.553, 7.498, 9.134], [9.752, 8.802, 6.368], [9.444, 0.815, 5.779], [1.853, 4.984, 5.802], [2.681, 4.087, 11.496], [0.071, 5.154, 10.387], [4.983, 7.97, 13.72], [0.812, 0.612, 12.179], [2.519, 2.55, 12.149], [0.148, 2.275, 16.581], [5.291, 2.455, 10.61], [0.121, 3.906, 9.372], [8.699, 10.322, 8.246], [7.51, 8.4, 9.639], [6.384, 5.009, 11.168], [5.632, 4.145, 13.75], [0.345, 6.621, 9.767], [1.539, 1.693, 9.868], [2.088, 3.343, 7.736], [1.23, 4.828, 11.511], [8.215, 9.904, 9.737], [4.489, 3.144, 9.396], [7.822, 2.876, 10.866], [6.379, 1.365, 12.684], [5.295, 6.881, 6.767], [3.674, 0.368, 19.271], [7.818, 0.567, 23.577], [7.49, 9.317, 21.763], [4.863, 5.912, 19.411], [7.514, 0.707, 17.424], [0.854, 7.563, 19.977], [10.259, 0.572, 23.526], [4.962, 9.324, 21.567], [1.401, 7.457, 15.712], [2.288, 4.084, 18.083], [1.128, 4.067, 22.052], [2.568, 4.066, 23.579], [5.009, 7.572, 23.525], [8.964, 5.817, 23.152], [8.918, 3.864, 19.583], [7.818, 4.067, 23.581], [2.241, 2.317, 21.764], [10.027, 2.188, 19.511], [7.135, 0.258, 14.192], [6.257, 5.843, 18.03], [7.458, 4.187, 18.181], [6.321, 2.36, 17.977], [2.568, 0.566, 23.578], [8.892, 0.491, 19.01], [0.737, 0.99, 15.815], [0.89, 0.562, 19.966], [7.49, 2.319, 21.765], [3.713, 5.817, 23.153], [3.714, 9.316, 23.152], [6.378, 4.069, 22.053], [0.691, 9.599, 17.754], [10.207, 5.843, 19.394], [10.257, 9.257, 19.472], [2.24, 9.317, 21.764], [0.997, 2.231, 18.036], [6.076, 7.596, 19.99], [9.851, 4.936, 13.967], [0.945, 4.068, 19.875], [8.972, 7.76, 19.13], [6.147, 4.052, 19.892], [7.044, 4.137, 16.217], [3.681, 4.144, 19.506], [4.845, 2.269, 19.397], [1.127, 0.567, 22.053], [8.964, 2.318, 23.154], [10.259, 4.073, 23.522], [10.213, 2.324, 21.568], [8.942, 5.572, 17.727], [7.819, 7.567, 23.578], [1.128, 7.568, 22.05], [8.964, 9.317, 23.153], [2.568, 7.566, 23.576], [10.212, 9.326, 21.566], [10.212, 5.826, 21.567], [5.112, 9.326, 19.391], [3.198, 9.512, 16.815], [6.47, 9.498, 17.853], [3.145, 7.424, 16.645], [2.24, 5.816, 21.764], [2.309, 0.402, 17.813], [6.378, 7.567, 22.052], [6.081, 0.618, 19.954], [6.377, 0.567, 22.052], [9.075, 7.616, 15.929], [7.491, 5.816, 21.766], [10.259, 7.572, 23.523], [3.926, 7.608, 18.64], [3.713, 2.316, 23.154], [4.963, 2.323, 21.57], [5.008, 4.071, 23.525], [5.009, 0.569, 23.524], [4.962, 5.826, 21.568], [7.625, 7.514, 17.502], [3.527, 5.304, 17.01], [9.125, 2.347, 17.172], [0.81, 3.666, 16.039], [3.562, 2.358, 17.532], [1.069, 5.737, 17.924], [7.707, 5.106, 14.334], [5.263, 3.223, 15.831], [8.411, 10.346, 15.848], [4.435, 7.484, 15.155], [9.278, 2.971, 13.32], [10.468, 9.258, 15.583], [9.719, 6.904, 13.106], [6.256, 1.273, 15.622], [10.386, 5.835, 15.96], [1.485, 2.981, 14.071]]}, "structure_after_r2SCAN": {"cell_angstrom": [10.5, 10.5, 29.0], "elements": "O Si O Si O O O Si Si Si Si O O O O O O O Si O O O O O O O O Si Si O O O Si Si Si Si O O O O O Si O Si Si O O Si O O O Si Si Si O O Si O O O O O O O O O O Si Si O O Si O O O Hf Hf O O O O Hf Hf O O Hf O O O Hf Hf O Hf O O O O O O Hf Hf Hf O Hf Hf O O O O O O O O O Hf Hf Hf O O O O Hf Hf O O O Hf O O Hf O Hf Hf O Hf O O O O Hf O O O O Dy O O O O O Ag Dy O O Ag Dy Ag O Dy Ag", "tags": "0001110010001000011100110010001011000011000011100001111111001111101111101221112211222212211111211122221112111111111222212222221111212121221222221111111111111111", "positions_angstrom": [[5.39, 8.342, 6.053], [2.246, 3.444, 6.137], [2.34, 6.485, 8.121], [3.584, 8.887, 11.205], [9.024, 5.201, 10.863], [6.133, 9.015, 13.875], [1.194, 2.421, 5.419], [0.856, 8.887, 6.635], [7.678, 4.434, 10.336], [4.861, 2.137, 6.751], [2.404, 6.354, 6.492], [0.125, 1.775, 7.744], [9.458, 9.849, 10.745], [1.341, 10.381, 6.198], [5.27, 7.155, 8.368], [6.27, 3.005, 6.763], [5.158, 4.375, 8.612], [3.149, 3.824, 9.942], [2.082, 1.164, 11.246], [5.644, 6.648, 13.019], [3.773, 2.955, 5.844], [7.704, 4.504, 8.647], [8.921, 0.658, 13.069], [3.803, 5.037, 12.123], [3.962, 6.274, 6.123], [1.108, 8.76, 8.233], [2.458, 8.042, 10.368], [6.443, 4.4, 7.616], [5.823, 9.786, 6.667], [7.312, 9.922, 6.078], [7.128, 0.48, 10.278], [1.628, 7.661, 5.897], [5.416, 5.154, 12.445], [6.653, 1.744, 11.183], [0.986, 2.712, 8.724], [5.941, 8.342, 9.224], [6.418, 5.698, 6.624], [5.719, 9.681, 8.295], [3.176, -0.016, 11.146], [10.385, 8.978, 13.088], [4.353, 1.982, 8.303], [0.433, 1.247, 6.241], [5.031, 0.62, 6.193], [8.786, 10.09, 6.63], [9.984, 10.265, 12.233], [5.024, 8.588, 10.53], [3.732, 8.452, 12.755], [1.553, 7.498, 9.134], [9.752, 8.802, 6.368], [9.444, 0.815, 5.779], [1.853, 4.984, 5.802], [2.704, 4.106, 11.448], [0.073, 5.158, 10.379], [4.94, 7.928, 13.76], [0.802, 0.712, 12.078], [2.606, 2.549, 12.058], [0.247, 2.319, 16.292], [5.288, 2.458, 10.616], [0.121, 3.906, 9.372], [8.699, 10.322, 8.246], [7.506, 8.409, 9.636], [6.375, 5.091, 11.079], [5.713, 4.053, 13.547], [0.337, 6.624, 9.75], [1.616, 1.685, 9.802], [2.088, 3.343, 7.736], [1.253, 4.831, 11.466], [8.208, 9.913, 9.727], [4.498, 3.14, 9.396], [7.797, 2.904, 10.886], [6.407, 1.308, 12.687], [5.295, 6.881, 6.767], [3.915, 0.494, 19.333], [8.108, 0.518, 23.167], [7.78, 9.268, 21.354], [5.156, 5.747, 19.026], [7.474, 0.577, 17.432], [1.102, 7.574, 19.567], [10.549, 0.523, 23.116], [5.252, 9.274, 21.158], [1.535, 7.599, 15.538], [2.51, 4.019, 17.782], [1.418, 4.018, 21.642], [2.857, 4.017, 23.169], [5.299, 7.522, 23.116], [9.254, 5.768, 22.742], [9.167, 3.893, 19.307], [8.108, 4.018, 23.171], [2.531, 2.268, 21.355], [10.206, 2.218, 19.131], [7.19, 0.126, 14.172], [6.551, 5.743, 17.591], [7.79, 4.131, 17.778], [6.504, 2.415, 17.638], [2.858, 0.517, 23.169], [9.127, 0.444, 18.747], [0.514, 1.152, 15.252], [1.209, 0.509, 19.557], [7.78, 2.269, 21.355], [4.003, 5.767, 22.744], [4.004, 9.266, 22.742], [6.668, 4.019, 21.644], [0.947, 9.656, 17.383], [10.494, 5.888, 19.011], [10.453, 9.242, 19.08], [2.53, 9.268, 21.354], [1.181, 2.087, 17.66], [6.306, 7.537, 19.537], [10.03, 4.894, 13.753], [1.188, 4.013, 19.419], [9.226, 7.726, 18.737], [6.443, 4.011, 19.524], [7.403, 3.98, 15.808], [3.9, 4.026, 19.234], [5.078, 2.254, 19.092], [1.417, 0.518, 21.643], [9.254, 2.268, 22.744], [10.549, 4.023, 23.113], [10.503, 2.275, 21.158], [9.272, 5.547, 17.374], [8.109, 7.518, 23.168], [1.418, 7.518, 21.641], [9.254, 9.268, 22.743], [2.858, 7.516, 23.167], [10.502, 9.277, 21.157], [10.502, 5.777, 21.157], [5.059, 9.155, 18.933], [3.667, 9.302, 17.424], [6.498, 9.314, 17.494], [3.105, 7.274, 16.738], [2.53, 5.766, 21.354], [2.548, 0.441, 17.928], [6.668, 7.518, 21.643], [6.41, 0.541, 19.393], [6.667, 0.517, 21.642], [9.197, 7.576, 15.535], [7.781, 5.767, 21.356], [10.549, 7.523, 23.113], [3.934, 7.293, 18.71], [4.003, 2.267, 22.744], [5.253, 2.274, 21.16], [5.298, 4.022, 23.115], [5.299, 0.52, 23.115], [5.252, 5.777, 21.159], [7.78, 7.495, 17.169], [3.886, 5.25, 16.891], [9.299, 2.457, 17.055], [1.019, 3.735, 15.918], [3.713, 2.219, 17.318], [1.475, 5.876, 17.58], [7.831, 5.254, 14.0], [5.52, 3.164, 15.58], [8.453, 10.231, 15.823], [4.375, 7.528, 15.207], [9.316, 2.881, 13.338], [10.522, 9.32, 15.336], [9.89, 6.893, 12.852], [6.258, 1.128, 15.526], [10.614, 5.902, 15.628], [1.594, 2.982, 13.937]]}, "notes_on_the_results": {"known_limit": "Where our DFT code holds a lanthanide's 4f shell in the core, it uses pslibrary's PAW files with an added f projector. That projector was set by agreement with VASP, so a repeat in VASP isn't wholly independent. "}, "run_times": ["melt and quench of 2 cells with the learned potential PET-MAD, 64 runs (160 atoms): 2,062 to 4,887 s each on 4 vCPUs (AMD EPYC, Intel Xeon).", "r²SCAN relaxation in our DFT code, 120 runs (160 atoms): 135 to 909 s each on 16 vCPUs (AMD EPYC, Intel Xeon).", "HSE06 single point in our DFT code, 3 runs (160 atoms): 547 to 818 s each on 16 vCPUs (AMD EPYC)."]}